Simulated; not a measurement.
{"formula": "La2ZnPdO6", "space_group": "P2_1/c", "property": "band gap", "method": {"name": "HSE06, without phonons or spin–orbit coupling, but for the values that name the coupling", "program": "dft", "known_error": "We have no test on such crystals, and in our tests on nine compounds of Pd, Pt or Ir without moments, none an oxide, fluoride or chloride, HSE06 missed the measured gap by 0.3 eV on average, either way."}, "notes": ["If this gap lies between the filled and the empty d levels of Pd, excitations within that shell can absorb light far below it.", "Coordinates of k are in the reciprocal axes of the conventional cell."], "structure": {"cell": {"a": 5.583, "b": 5.652, "c": 9.673, "beta": 125.22}, "sites": [["La", "4e", 0.2594, 0.0451, 0.7496], ["Zn", "2a", 0, 0, 0], ["Pd", "2d", 0.5, 0, 0.5], ["O", "4e", 0.169, 0.0186, 0.253], ["O", "4e", 0.2573, 0.7064, 0.0448], ["O", "4e", 0.3409, 0.213, 0.0456]], "relaxed_in": "r²SCAN", "starting_structure": "a calculated one from the Alexandria database"}, "values": {"band_gap_eV": 2.94, "gap_type": "indirect, but nearly direct", "valence_top_at": "zone-boundary point k = (0.5, 0.5, −0.5)", "conduction_bottom_at": "Γ", "least_direct_gap_eV": 2.95, "least_direct_gap_at": "zone-boundary point k = (0.5, 0.5, −0.5)", "band_gap_with_spin_orbit_eV": 2.9}, "ground_state": {"method": "r²SCAN", "program": "dft", "energy_above_hull_meV_per_atom": 0, "band_gap_eV": 1.69, "magnetic_order": "none"}, "notes_on_the_results": {"notes": ["The gap with spin–orbit coupling is HSE06's, less the 0.04 eV that the coupling takes from the gap in r²SCAN on this structure."]}, "run_times": {"this_property": ["HSE06 single point (20 atoms, 32 k-points): 23 s on 16 vCPUs (AMD EPYC).", "r²SCAN+SOC single point with band energies (20 atoms, 36 k-points, with a search for the band edges over many further k-points): 22 s on 16 vCPUs (AMD EPYC).", "Together these used 12 vCPU-minutes.", "Of these, the runs added for a study of the band edges with spin–orbit coupling (methods run: r²SCAN+SOC) used 5.9 vCPU-minutes.", "A calculation may also rest on runs that weren't added for it."]}}